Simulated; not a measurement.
{"formula": "Sr2ZnO2Cl2", "space_group": "I4/mmm", "property": "spin–orbit splittings at the band edges", "method": {"name": "r²SCAN with spin–orbit coupling", "program": "dft", "known_error": "In our tests on 11 semiconductors with no atom heavier than tellurium, r²SCAN's split-off energies were typically 5% under the measured ones (in Carrier and Wei, arXiv:cond-mat/0403409), while its gaps are usually too narrow, and its spin splittings have had only one test against measurement (Sakano et al., arXiv:1205.3005)."}, "notes": ["The bands, and so the gap, were made self-consistent with spin–orbit coupling, with no atom moved.", "The crystal has an inversion, which with time reversal keeps every level twofold, so no band's spins are split.", "Coordinates of k are in the reciprocal axes of the conventional cell.", "The remaining notes are on the crystal's structure and ground state.", "The gap of an oxide of Zn, Cd, In or tetravalent Sn in r²SCAN is often half the real one."], "values": {"r²SCAN_gap_without_the_coupling_eV": 2.35, "r²SCAN_gap_with_the_coupling_eV": 2.35, "valence_top_at": "near k = (0.5, 0.5, 0.25)", "conduction_bottom_at": "Γ", "valence_spin_splitting_meV": 0, "valence_spin_splitting_coefficient_α_eV_Å": 0, "conduction_spin_splitting_meV": 0, "conduction_spin_splitting_coefficient_α_eV_Å": 0}, "measured": ["Measured: band gap 3.66 eV (powder, 295 K, diffuse reflectance)."], "structure": {"cell": {"a": 4.062, "c": 15.306}, "sites": [["Sr", "4e", 0, 0, 0.3932], ["Zn", "2a", 0, 0, 0], ["O", "4c", 0, 0.5, 0], ["Cl", "4e", 0, 0, 0.1812]], "relaxed_in": "r²SCAN", "starting_structure": "a calculated one, made by putting other elements into a structure from the Materials Project or the Crystallography Open Database and relaxing it with the learned potential PET-OMat"}, "ground_state": {"method": "r²SCAN", "program": "dft", "energy_above_hull_meV_per_atom": 11, "magnetic_order": "none"}, "notes_on_the_results": {"notes": ["Without the coupling, neither edge is a threefold level that lies clear of the other bands, so no split-off energy is given."]}, "run_times": {"this_property": ["r²SCAN+SOC single point with band energies (7 atoms, 64 k-points, with a search for the band edges over many further k-points): 10 s on 16 vCPUs (Intel Xeon)."]}}